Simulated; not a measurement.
{"formula": "Ta3Ni20B6", "space_group": "Fm-3m", "property": "plasma frequency and Fermi velocity", "method": {"name": "r²SCAN", "program": "The DFT code and BoltzTraP2 26.3.1", "known_error": "In our tests on 28 metals, its plasma frequencies missed the measured ones by 13% in the median and were mostly too high, most of all in the magnets Fe and FeSn, at 1.7 and 2.6 times the measured."}, "notes": ["BoltzTraP2 interpolated the bands from 195 irreducible k-points. The sums over the Fermi surface are at 300 K, without spin–orbit coupling. The plasma frequency is Drude's, unscreened. All electrons are taken to have one mean free path λ, which isn't calculated. Correlations that make electrons heavier are left out."], "structure": {"cell": {"a": 10.493}, "sites": [["Ta", "4a", 0, 0, 0], ["Ta", "8c", 0.25, 0.25, 0.25], ["Ni", "32f", 0.3842, 0.3842, 0.3842], ["Ni", "48h", 0, 0.1717, 0.1717], ["B", "24e", 0.2673, 0, 0]], "relaxed_in": "r²SCAN", "starting_structure": "a calculated one from the Materials Project"}, "values": {"plasma_frequency_eV": 2.45, "rms_fermi_velocity_1e5_m_per_s": 1.83, "resistivity_times_mean_free_path_1e-16_ohm_m2": 16.6}, "ground_state": {"method": "r²SCAN", "program": "dft", "energy_above_hull_meV_per_atom": 0, "magnetic_order": "none"}, "notes_on_the_results": {"notes": ["On their own k-mesh, these sums have 0.68 states per eV and atom at the Fermi level."]}, "run_times": {"this_property": ["r²SCAN single point with band energies, 7 runs (29 atoms, 6×6×6 k-mesh): from 14 s (bands at 20 k-points) to 63 s (bands at 320 k-points) on 16 vCPUs (AMD EPYC), summing to 4.4 min.", "BoltzTraP2, band interpolation and Boltzmann transport, 4 runs (29 atoms): from 4 s (8 bands, 20 irreducible k-points) to 6 s (9 bands, 195 irreducible k-points) on 4 vCPUs (AMD EPYC), summing to 19 s.", "Together these used 71 vCPU-minutes."]}}